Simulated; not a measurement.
{"formula": "K3Nb3O6(BO3)2", "space_group": "P31m", "property": "elastic stiffness", "method": {"name": "r²SCAN, from the stresses under strains of about 1% with the atoms relaxed, at 0 K", "program": "dft", "known_error": "In our tests of r²SCAN on semiconductors and insulators without moments, the bulk modulus was typically 6% from the measured one (167 crystals), and the shear modulus 4%, mostly too high (57)."}, "notes": ["The constants are the independent ones, in Voigt's notation, with x along a and y in the plane of a and b.", "The first three moduli are a polycrystal's, as Hill's means of Reuss's and Voigt's bounds, and they give the sound speeds and the Debye temperature. The hydrostatic bulk modulus is a single crystal's, in the limit of zero pressure. The minimum conductivity is Cahill's estimate of what vibrations alone would carry in the same solid fully disordered, at high temperature, and isn't the crystal's.", "An elastically stable crystal can still have unstable vibrations.", "The remaining notes are on the crystal's structure and ground state.", "The gap in r²SCAN is typically 20 to 30% too narrow, by our tests."], "caution": "Some of these results are doubtful; see the notes after them.", "values": {"bulk_modulus_GPa": 125, "shear_modulus_GPa": 49.1, "young_modulus_GPa": 130, "poisson_ratio": 0.33, "elastically_stable": true, "elastic_constants_GPa": {"C11": 294, "C12": 111, "C13": 66.7, "C33": 143, "C44": 22.2, "C15": -1.2}, "density_g_per_cm3": 3.82, "hydrostatic_bulk_modulus_GPa": 115, "bulk_modulus_bounds_GPa": [115, 135], "shear_modulus_bounds_GPa": [38.8, 59.4], "universal_anisotropy_index": 2.8, "bulk_over_shear_modulus": 2.55, "young_moduli_along_x_y_z_GPa": [238, 238, 121], "linear_compressibilities_along_x_y_z_per_TPa": [1.55, 1.55, 5.56], "longitudinal_sound_speed_km_per_s": 7.07, "transverse_sound_speed_km_per_s": 3.59, "mean_sound_speed_km_per_s": 4.02, "debye_temperature_K": 506, "minimum_lattice_thermal_conductivity_W_per_m_K": 1.4}, "structure": {"cell": {"a": 8.802, "c": 3.954}, "sites": [["K", "3c", 0.4039, 0, 0], ["Nb", "3c", 0.7538, 0, 0.4809], ["B", "2b", "1/3", "2/3", 0.5172], ["O", "3c", 0.1796, 0, 0.5126], ["O", "3c", 0.7379, 0, 0.0157], ["O", "6d", 0.1879, 0.6847, 0.5177]], "relaxed_in": "r²SCAN", "starting_structure": "a calculated one from the Materials Project"}, "ground_state": {"method": "r²SCAN", "program": "dft", "energy_above_hull_meV_per_atom": 0, "magnetic_order": "none"}, "notes_on_the_results": {"notes": ["The crystal is so anisotropic that its polycrystal's shear modulus, and what follows from that, is only a rough guide."]}, "run_times": {"this_property": ["r²SCAN relaxation in a fixed cell for the elastic constants, 3 runs (20 atoms, 81 k-points): from 81 s (3 steps) to 1.9 min (7 steps) on 4 vCPUs, summing to 5.0 min.", "r²SCAN relaxation in a fixed cell for the elastic constants, 2 runs (20 atoms, 81 k-points): 18 s (7 steps) and 50 s (6 steps) on 16 vCPUs (AMD EPYC).", "Together these used 38 vCPU-minutes."]}}